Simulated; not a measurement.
{"formula": "LaNiAgSn2", "space_group": "P4/nmm", "property": "optical response and colour of a metal", "method": {"name": "r²SCAN", "program": "dft", "known_error": "In our tests on 21 metals, its reflectance near 633 nm missed the measured one by 4 percentage points in the median, but by 19 to 28 in copper, TiN and AuAl₂, and in an earlier test by 38 in VN."}, "notes": ["The spectrum is that of independent particles, without local fields or spin–orbit coupling. The free electrons' damping isn't calculated, but taken as 0.1 eV. The transitions between bands are smeared by 0.1 eV, and their lifetimes, which would smooth peaks and dips, are left out.", "A reflectance is a flat surface's at normal incidence, and the colour is that of its mirror reflection in daylight. They and ε are means over polarisations. The film is free-standing and has that mean ε, and the sunlight is AM1.5G. The sphere is far smaller than the wavelength, and a value for a range is a mean over photon energy. The dip is the lowest clear local minimum from 390 to 750 nm, and its place is only rough.", "r²SCAN puts the filled d bands of Ag too high, so any transitions from them begin too low, in a true metal by some tenths of an eV. r²SCAN misplaces the f levels of La, so the transitions from or to them are unreliable.", "The lowest plasmon is taken as the first energy at which ε₁ rises through zero with an ε₂ under 2, or under 5 if that zero is sharp. The strongest peak of energy loss can lie far higher. Over 8 eV ε₁ often grazes zero, so the plasmon can be many eV wide, and another zero could have counted. Its energy hasn't been tested against measurement."], "values": {"unscreened_plasma_energy_of_free_electrons_eV": 4.48, "least_unscreened_plasma_energy_over_polarisations_eV": 3.6, "polarisation_of_plasmon_and_onset": "across c", "lowest_plasmon_eV": 12.88, "interband_onset_eV": null, "reflectance_percent": {"450 nm": 42, "550 nm": 48, "633 nm": 47, "650 nm": 48}, "permittivity_at_633_nm": {"ε1": 1.4, "ε2": 15}, "dip_in_reflectance": {"wavelength_nm": 460, "reflectance_percent": 42}, "interband_ε2": {"0.5 eV": 41, "0.75 eV": 30, "1 eV": 23, "1.25 eV": 16, "1.5 eV": 16, "2 eV": 15, "3 eV": 12, "5 eV": 7.8}, "colour_CIELAB": {"L*": 74, "a*": -2, "b*": 6, "C*": 6}, "sunlight_absorbed_by_an_opaque_piece_percent": 46, "daylight_through_a_10_nm_film_percent": 31, "width_of_hyperbolic_range_eV": 0.0, "absorption_of_a_small_sphere_in_water_um2_per_um3": {"400 to 700 nm": 18, "700 to 1350 nm": 7.7}, "mean_interband_ε2_from_800_to_2500_nm": 24}, "structure": {"origin_choice": 2, "cell": {"a": 4.541, "c": 10.727}, "sites": [["La", "2c", 0.25, 0.25, 0.2585], ["Ni", "2c", 0.25, 0.25, 0.6124], ["Ag", "2a", 0.75, 0.25, 0], ["Sn", "2b", 0.75, 0.25, 0.5], ["Sn", "2c", 0.25, 0.25, 0.8451]], "relaxed_in": "r²SCAN", "starting_structure": "a calculated one from the Open Quantum Materials Database"}, "ground_state": {"method": "r²SCAN", "program": "dft", "energy_above_hull_meV_per_atom": 0, "magnetic_order": "none"}, "notes_on_the_results": {"notes": ["The free electrons' plasma energy is 4.48 eV (4.9 across c and 3.6 along c). The plasmon is given for light polarised across c, where the crystal conducts best. That polarisation's ε₁ first rises through zero at 1.33 eV, but with an ε₂ of 15 that is too damped to count as a plasmon. The lowest zero that is sharp, or has little loss, is the plasmon at 12.88 eV.", "For light polarised across c, the ε₂ of the transitions between bands is already over 1 at 0.3 eV, the lowest energy that is looked at, so no onset is given. A clear window, in which it stays under 1 just above the plasmon, is looked for only where the plasmon lies under 5 eV.", "At 633 nm, by axis, ε is 2.2 + 15i across c and −0.15 + 14i along c. Depending on the polarisation, it reflects 46% across c and 48% along c, a contrast of 2 points.", "The absorption of a small sphere of it in water has no strong, clear peak between 0.5 and 5 eV, but rises to 63 μm² per μm³ by 5 eV. The sphere's plasmon needs ε₁ near −3.5 and a small ε₂.", "From 1.33 eV to 2.30 eV, ε₁ is negative for one polarisation and positive for another, and that is the widest of several such stretches. But to count as hyperbolic it has to be larger in size than ε₂ in both, and no such range is 0.05 eV wide. Within that stretch it comes nearest at 1.48 eV, where ε is 2.1 + 17i across c and −6.2 + 16i along c."]}, "run_times": {"this_property": ["r²SCAN single point with independent-particle optics (10 atoms, 256 k-points, 128-point k-mesh for the optics, 175 bands, k·p interpolation between the k-points): 1.9 min on 4 vCPUs (AMD EPYC)."]}}